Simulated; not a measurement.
{"formula": "Cs4RbCa3Br12", "space_group": "Im-3m", "property": "optical response and colour of a metal", "method": {"name": "r²SCAN+rVV10", "program": "dft", "known_error": "In our tests on 21 metals, its reflectance near 633 nm missed the measured one by 4 percentage points in the median, but by 19 to 28 in copper, TiN and AuAl₂, and in an earlier test by 38 in VN."}, "notes": ["The spectrum is that of independent particles, without local fields or spin–orbit coupling. The free electrons' damping isn't calculated, but taken as 0.1 eV. The transitions between bands are smeared by 0.1 eV, and their lifetimes, which would smooth peaks and dips, are left out.", "A reflectance is a flat surface's at normal incidence, and the colour is that of its mirror reflection in daylight. They and ε are means over polarisations. The film is free-standing and has that mean ε, and the sunlight is AM1.5G. The sphere is far smaller than the wavelength, and a value for a range is a mean over photon energy.", "The lowest plasmon is taken as the first energy at which ε₁ rises through zero with an ε₂ under 2, or under 5 if that zero is sharp. The strongest peak of energy loss can lie far higher."], "caution": "The crystal's structure or ground state is in some doubt; see the notes after the results.", "values": {"unscreened_plasma_energy_of_free_electrons_eV": 0.87, "lowest_plasmon_eV": 0.56, "interband_onset_eV": 6.0, "width_of_clear_window_above_plasmon_eV": 5.44, "reflectance_percent": {"450 nm": 7, "550 nm": 6, "633 nm": 6, "650 nm": 6}, "permittivity_at_633_nm": {"ε1": 2.7, "ε2": 0.01}, "interband_ε2": {"0.5 eV": 0.35, "0.75 eV": 0.11, "1 eV": 0.23, "1.25 eV": 0.03, "1.5 eV": 0.02, "2 eV": 0.0, "3 eV": 0.0, "5 eV": 0.0}, "colour_CIELAB": {"L*": 31, "a*": 0, "b*": -2, "C*": 2}, "sunlight_absorbed_by_an_opaque_piece_percent": 94, "daylight_through_a_10_nm_film_percent": 99, "absorption_of_a_small_sphere_in_water_um2_per_um3": {"400 to 700 nm": 0.04, "700 to 1350 nm": 0.43}, "mean_interband_ε2_from_800_to_2500_nm": 0.12}, "structure": {"cell": {"a": 11.621}, "sites": [["Cs", "8c", 0.25, 0.25, 0.25], ["Rb", "2a", 0, 0, 0], ["Ca", "6b", 0, 0.5, 0.5], ["Br", "12d", 0.25, 0, 0.5], ["Br", "12e", 0.2653, 0, 0]], "relaxed_in": "r²SCAN+rVV10", "starting_structure": "a calculated one from the Alexandria database"}, "ground_state": {"method": "r²SCAN+rVV10", "program": "dft", "energy_above_hull_meV_per_atom": 97, "magnetic_order": "none"}, "notes_on_the_results": {"notes": ["With the transitions between bands, the lowest plasmon lies at 0.56 eV, where the mean ε₁ rises through zero and ε₂, with the free electrons' part, is 0.70.", "Up to 8 eV, the mean ε₂ of the transitions between bands has a local peak of 4.8 at 6.7 eV. It first reaches 1 at 6.00 eV. It stays under 1 from the plasmon up to 6.00 eV, which is a clear window of 5.44 eV.", "Between 0.5 and 5 eV, a small sphere of it in water absorbs with its most prominent peak at 1.04 eV, where its cross-section for each volume is 1.1 μm² per μm³ and ε is 2.1 + 0.32i. The sphere's plasmon needs ε₁ near −3.5 and a small ε₂.", "The remaining notes are on the crystal's structure and ground state.", "The ground state's Fermi level lies less than 0.1 eV below a gap of about 5.0 eV, with 1 hole between them for every 20 atoms. A functional without exact exchange, or a high symmetry, can spread out a carrier that the real crystal traps.", "In our runs, under 1% of the halogen-rich crystals that began from a measured structure were metals without moments. So the real crystal may distort, split its valences or take moments, and have a gap, though HSE06 seldom opened one in such a metal's own structure."]}, "run_times": {"this_property": ["r²SCAN+rVV10 single point with independent-particle optics (20 atoms, 5×5×5 k-mesh, 300 bands, k·p interpolation between the k-points): 52 s on 16 vCPUs (Intel Xeon)."]}}